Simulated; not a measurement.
{"formula": "WNi2Si3", "space_group": "Pmc2_1", "property": "Bader charges", "method": {"name": "r²SCAN, with Bader's analysis of the density", "program": "our DFT code", "known_error": "In our tests on over 100 crystals, our DFT code's and VASP's mean charges of an element differed by 0.01 e in the median, and by about 0.3 e at most, in perchlorates, where our DFT code's match a calculation with all the electrons."}, "notes": ["Sites are numbered by element in the order of the structure's list, and are given only where an element's atoms differ by 0.05 e or more.", "A Bader charge is not an oxidation state: in a salt it's usually smaller, and in an alloy it also counts how the atoms share the space.", "Our own script averages the atoms' charges, and gives any maximum of the density on a bond between two like atoms of a non-metal or metalloid to those atoms.", "Electrons between the atoms, as in an electride, count as an atom's unless the density has a maximum there.", "The values leave out spin–orbit coupling."], "structure": {"cell": {"a": 3.433, "b": 8.637, "c": 5.182}, "sites": [["W", "2a", 0, 0.1036, 0], ["Ni", "2a", 0, 0.2269, 0.4959], ["Ni", "2b", 0.5, 0.4614, 0.5212], ["Si", "2a", 0, 0.3908, 0.839], ["Si", "2b", 0.5, 0.0887, 0.6502], ["Si", "2b", 0.5, 0.2864, 0.1929]], "relaxed_in": "r²SCAN", "starting_structure": "a calculated one from the Alexandria database"}, "values": {"mean_charges_e": {"W": 0.26, "Ni": -0.54, "Si": 0.27}, "charges_of_unlike_sites_e": {"Ni1": -0.59, "Ni2": -0.48, "Si1": 0.36, "Si2": 0.18, "Si3": 0.27}, "mean_basin_volumes_Å3": {"W": 15.4, "Ni": 12.2, "Si": 12.3}}, "ground_state": {"method": "r²SCAN", "program": "our DFT code", "energy_above_hull_meV_per_atom": 47, "magnetic_order": "none"}, "run_times": {"this_property": ["Our DFT code, r²SCAN single point with Bader charges (12 atoms, 560 k-points): 86 s on 4 vCPUs (AMD EPYC)."]}}